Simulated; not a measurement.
{"formula": "Sr2SnSe3", "space_group": "C2/c", "property": "refractive index and optical absorption", "method": {"name": "r²SCAN+rVV10 by independent particles, moved to HSE06's gap, without excitons, local fields, phonons or spin–orbit coupling", "program": "dft", "known_error": "In our tests on 54 crystals with direct gaps over 1.2 eV, it missed the refractive index measured below the gap by 3% on average, while Abbe numbers were about a quarter too high, and absorption near the edge was often only half the measured."}, "notes": ["The onsets share the error of HSE06's gap. In our tests on 150 semiconductors to which it gave 1 to 4 eV, HSE06 missed the measured gap by 0.3 eV on average, and was up to about 1 eV too narrow in ionic ones.", "Coordinates of k are in the reciprocal axes of the conventional cell.", "The remaining notes are on the crystal's structure and ground state.", "The gap in r²SCAN+rVV10 is typically 20 to 30% too narrow, by our tests."], "values": {"refractive_index_at_long_wavelengths": 2.71, "electronic_permittivity": 7.34, "refractive_index_at_589_nm": 3.29, "refractive_index_at_589_nm_by_polarisation": {"nearly perpendicular to the bc plane": 2.9, "at 3° from c": 2.91, "along b": 3.94}, "birefringence_at_long_wavelengths": 0.242, "birefringence_at_589_nm": 1.042, "abbe_number": null, "onset_of_direct_absorption_at_1_per_μm_eV": 2.24, "onset_above_band_gap_eV": 0.08, "onset_of_direct_absorption_at_10_per_μm_eV": 2.34, "direct_absorption_at_589_nm_per_μm": 0, "efficiency_of_an_ideal_solar_cell_0.5_μm_thick_by_direct_absorption_percent": 17.3}, "structure": {"cell": {"a": 13.845, "b": 6.197, "c": 8.737, "beta": 108.4}, "sites": [["Sr", "8f", 0.1663, 0.0006, 0.0831], ["Sn", "4e", 0, 0.4882, 0.25], ["Se", "4e", 0, 0.0375, 0.25], ["Se", "8f", 0.1646, 0.4996, 0.5824]], "relaxed_in": "r²SCAN+rVV10", "starting_structure": "a calculated one from the Alexandria database"}, "ground_state": {"method": "r²SCAN+rVV10", "program": "dft", "energy_above_hull_meV_per_atom": 34, "magnetic_order": "none"}, "notes_on_the_results": {"notes": ["Every transition is moved up by 0.29 eV, which makes the least direct gap 2.17 eV, as in HSE06. That is also its band gap, to within 0.02 eV.", "The transition across r²SCAN+rVV10's least direct gap, at the zone-boundary point k = (0.5, 0.5, 0), is forbidden or nearly so: its Kane energy 2|p|²/m is under 0.01 eV. The first transition at that point whose mean Kane energy is 1 eV or more lies 0.13 eV higher.", "Some polarisation reaches 1 per μm at 2.22 eV, and at 3.10 eV all of them do, a spread of 0.88 eV. The first polarisation lies along b and the last along c, 90° apart.", "Up to 9 eV, the mean ε₂, smoothed by 0.1 eV, has peaks of 7.9 at 2.5 eV and 14 at 4.9 eV.", "The mean index doesn't rise from 656 nm to 486, where it is 3.07 and 2.64, so it has no Abbe number.", "Sunlight (AM1.5G) offers 11.4 mA/cm² above the band gap of 2.16 eV, of which a film 500 nm thick on a mirror, with no reflection at its front, absorbs 10.1. With only the radiative loss of a perfect absorber with that gap, a film's efficiency would be 17.3%."]}, "run_times": {"this_property": ["HSE06 single point with band energies (12 atoms, 30 k-points, bands at 4 k-points): 29 s on 16 vCPUs (AMD EPYC).", "r²SCAN+rVV10 single point with independent-particle optics (12 atoms, 50 k-points, 165 bands, k·p interpolation between the k-points): 2.0 min on 4 vCPUs (AMD EPYC).", "r²SCAN+rVV10 single point with independent-particle optics (12 atoms, 50 k-points, 1 k-point for the optics, 43 empty bands): 38 s on 4 vCPUs (AMD EPYC).", "Together these used 18 vCPU-minutes."]}}